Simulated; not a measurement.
{"formula": "Ti6FeAs2", "space_group": "P-62m", "property": "plasma frequency and Fermi velocity", "method": {"name": "r²SCAN", "program": "The DFT code and BoltzTraP2 26.3.1", "known_error": "In our tests on 28 metals, its plasma frequencies missed the measured ones by 13% in the median and were mostly too high, most of all in the magnets Fe and FeSn, at 1.7 and 2.6 times the measured."}, "notes": ["BoltzTraP2 interpolated the bands from 861 irreducible k-points. The sums over the Fermi surface are at 300 K, without spin–orbit coupling. The plasma frequency is Drude's, unscreened. All electrons are taken to have one mean free path λ, which isn't calculated. Correlations that make electrons heavier are left out.", "These are the figures of the magnetic order that is given, and can change much with that order.", "The remaining notes are on the crystal's structure and ground state.", "r²SCAN puts the magnetic metals Cr, Fe and Co too low in energy beside many of their compounds, so one that has been made can seem unstable, most of all where that element is among its competing phases.", "r²SCAN can give a metal moments that are too large, or that the real one lacks, and can choose the wrong order."], "caution": "The crystal's structure or ground state is in some doubt; see the notes after the results.", "values": {"plasma_frequency_eV": 1.58, "rms_fermi_velocity_1e5_m_per_s": 1.66, "resistivity_times_mean_free_path_1e-16_ohm_m2": 37.5, "lowest_plasma_frequency_eV": 1.04, "highest_plasma_frequency_eV": 2.3, "resistivity_times_mean_free_path_along_best_axis_1e-16_ohm_m2": 20.2, "resistivity_times_mean_free_path_along_worst_axis_1e-16_ohm_m2": 65.4}, "structure": {"cell": {"a": 6.968, "c": 3.323}, "sites": [["Ti", "3f", 0.4088, 0, 0], ["Ti", "3g", 0.752, 0, 0.5], ["Fe", "1a", 0, 0, 0], ["As", "2d", "1/3", "2/3", 0.5]], "relaxed_in": "r²SCAN", "starting_structure": "a calculated one from the Open Quantum Materials Database"}, "ground_state": {"method": "r²SCAN", "program": "dft", "energy_above_hull_meV_per_atom": 44, "magnetic_order": "antiferromagnetic", "kind_of_order_is_decided_in_this_method": false}, "notes_on_the_results": {"notes": ["The plasma frequency is 1.04 eV in the ab plane and 2.30 along c, with a root mean square of 1.58. On their own k-mesh, these sums have 0.54 states per eV and atom at the Fermi level.", "The resistivity times λ is 65.4 × 10⁻¹⁶ Ω m² in the ab plane and 20.2 along c, with a harmonic mean of 37.5.", "The remaining notes are on the crystal's structure and ground state.", "The magnetic order is undecided, since the lowest states are too close to rank with confidence."]}, "run_times": {"this_property": ["r²SCAN single point with band energies, 8 runs (18 atoms, 512 k-points, spin-polarised): from 2.2 min (bands at 48 k-points) to 4.4 min (bands at 320 k-points) on 16 vCPUs (AMD EPYC), summing to 28 min.", "BoltzTraP2, band interpolation and Boltzmann transport, 4 runs (18 atoms): from 7 s (22 bands, 48 irreducible k-points) to 13 s (24 bands, 861 irreducible k-points) on 4 vCPUs (AMD EPYC), summing to 36 s.", "Together these used 7.5 vCPU-hours."]}}